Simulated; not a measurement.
{"title": "Al(CH₃)₂* → AlCH₃* + CH₃(g), at a surface As atom on AlAs(110)", "sort": "desorption of a radical", "process": "epitaxy on AlAs from the vapour, or its doping, pretreatment or contamination", "equation": "Al(CH₃)₂* → AlCH₃* + CH₃(g)", "surface": "AlAs(110): unreconstructed, and the face of cleavage rather than the usual one of growth. It is clean but for the reacting site. The site is two bonded surface atoms (Al and As), of which the first bears CH₃ and the second Al(CH₃)₂. The step takes place at the second of those two atoms. In the equation, * marks a group on the surface.", "series": [{"series": "desorption of a radical, as the reaction changes (crystal: AlAs; face: (110); cover of the other sites: none; other atom's group: CH₃; at a surface As atom)", "what_changes": "the reaction", "here": "Al(CH₃)₂* → AlCH₃* + CH₃(g)"}, {"series": "desorption of a radical, as the crystal changes (reaction: Al(CH₃)₂* → AlCH₃* + CH₃(g); face: (110); cover of the other sites: none; group's atom: the anion; other atom's group: CH₃)", "what_changes": "the crystal", "here": "AlAs, at a surface As atom"}], "method": {"slab": "The slab has 5 atomic layers, and was built at the bulk's r²SCAN+rVV10 lattice constants. Its lowest layer is held, as is the underside's ending of H. The top's reconstruction and cover were chosen, and weren't tested against others. For this record DFT relaxed all but the 24 held atoms of the slab's 85 (Al₃₁As₃₀C₃H₂₁), in a periodic cell of 12.02 by 11.33 Å at 90° (1.36 nm²) that is 27.5 Å high.", "dft": "Plane-wave PAW DFT in our DFT code, with a cutoff of 510 eV (around which the plane waves fade out), a 2×2 mesh of k-points shifted from Γ by 0.5 and 0.5 of a step, Gaussian smearing of 0.02 eV and a dipole correction. Each gas is one molecule in a box, at the same cutoff. Structures were converged on r²SCAN+rVV10's own forces, to 0.03 eV/Å unless a doubt says otherwise, by our optimiser, in which a learned potential only chooses the next point. Each energy is then a single point with a search for lower electronic states, magnetic ones included. The values in HSE06-D3(BJ), rev-vdW-DF2, RPBE and ωB97M-V are such single points on r²SCAN+rVV10's structures, and not those methods' own minima or saddles. RPBE has no dispersion term, so can put a state that dispersion binds, as it does a large adsorbed molecule, far too high.", "search": "Where a state's sites or forms were searched, that was done with the potential PET-MAD (PET-MAD-S 1.6, learned from r²SCAN without spin), with D3(BJ) added. DFT relaxed the lowest few, and its lowest is given, passing over any that were seen to have split or swapped atoms. A lower form may exist.", "warnings": "The optimiser's points go through the program's interface for dynamics, which can warn of a trajectory's energy whenever the search jumps to an unrelated structure. A real change of electronic state at a given structure shows against its single point, and is then listed as a doubt."}, "known_errors": ["Too few measurements were found to check this sort of step. Against the measured barrier to methyl's desorption from GaAs(001), whose face and coverage needn't be ours, r²SCAN+rVV10 was 0.37 eV too low (19% of its size). On the same structures the error was 0.26 eV (13%) in HSE06-D3(BJ), 0.36 eV (18%) in rev-vdW-DF2, 0.74 eV (38%) in RPBE.", "On our structures, mostly of non-metals, VASP's single points repeated 133 of r²SCAN+rVV10's barriers to 0.008 eV on average (1% of their mean size), and 159 reaction energies to 0.012 eV (1%). A finer k-mesh moved such values by under 0.01 eV on average (under 1%), and by 0.17 eV at most.", "Energies are electronic ones, extrapolated to no smearing, with no zero-point, thermal or entropy terms and no spin–orbit coupling. They hold for this slab and coverage, and the slab's size wasn't varied for this case."], "values": [{"quantity": "desorption energy", "definition": "The energy that it takes to break the Al–C bond and carry the radical to the gas, with the surface relaxed before and after. No path between the two was calculated.", "eV": {"r²SCAN+rVV10": 2.97, "HSE06-D3(BJ)": 3.09, "rev-vdW-DF2": 3.12, "RPBE": 2.52}, "agreement": "The slab's 3 methods with dispersion agree on the sign, and span 0.15 eV, or 5% of r²SCAN+rVV10's value. RPBE, without dispersion, has the same sign as r²SCAN+rVV10."}], "states": {"about": "All of these are r²SCAN+rVV10's, unless a key names another method. An atom's number is its place in the cell, and a bonded neighbour is any atom within about 1.3 times the sum of the covalent radii, which at a saddle can be a mere contact. Atoms' moments are Hirshfeld's. A slab's gap and edges are those of the whole thin slab at its k-points, surface states and underside included, so they aren't the material's own. Those points omit Γ, so they can overstate even the slab's gap, and serve only to compare states. Where a molecule has no bound empty level, its LUMO is a state of its box. The dipole is the whole cell's, and is positive where its positive end is on top.", "each": [{"state": "the surface before", "formula": "Al₃₁As₃₀C₃H₂₁", "forms_relaxed_by_dft": 2, "bonded_neighbours_Å": {"Al77": "C78 1.95, C82 1.95, As4 2.43", "C78": "H80 1.09, H81 1.10, H79 1.10, Al77 1.95"}, "bader_charges_e": {"Al77": 2.26, "C78": -0.81}, "gap_eV": {"r²SCAN+rVV10": 1.93, "HSE06-D3(BJ)": 2.29}, "band_edges_from_the_vacuum_eV": {"r²SCAN+rVV10": {"highest_filled": -5.39, "lowest_empty": -3.46}, "HSE06-D3(BJ)": {"highest_filled": -5.62, "lowest_empty": -3.33}}, "dipole_e_Å": 0.34, "positions_Å": "As4 2.03 4.14 15.28; Al77 1.92 2.14 16.66; C78 3.62 1.49 17.35; H79 3.92 2.15 18.18; H80 3.56 0.48 17.75; H81 4.46 1.56 16.65; C82 0.21 1.45 17.31"}, {"state": "the surface after", "formula": "Al₃₁As₃₀C₂H₁₈", "forms_relaxed_by_dft": 2, "bonded_neighbours_Å": {"Al77": "C78 1.96, As4 2.47, As6 2.49, As13 2.70"}, "bader_charges_e": {"Al77": 2.18}, "moments_muB": {"cell": 1.0, "Al9": 0.23}, "gap_eV": {"r²SCAN+rVV10": 0.63, "HSE06-D3(BJ)": 0.75}, "band_edges_from_the_vacuum_eV": {"r²SCAN+rVV10": {"highest_filled": -4.38, "lowest_empty": -3.74}, "HSE06-D3(BJ)": {"highest_filled": -4.39, "lowest_empty": -3.64}}, "dipole_e_Å": 0.18, "positions_Å": "As4 1.96 4.04 15.33; As6 -1.86 4.13 15.53; As13 -0.08 1.41 13.32; Al77 0.04 2.54 15.76; C78 -0.02 1.25 17.23"}, {"state": "CH₃ in the gas", "formula": "CH₃", "bonded_neighbours_Å": {"C1": "H4 1.08, H3 1.08, H2 1.08"}, "bader_charges_e": {"C1": -0.1}, "moments_muB": {"molecule": 1.0, "C1": 0.82}, "homo_lumo_gap_eV": {"r²SCAN+rVV10": 3.84, "HSE06-D3(BJ)": 4.4}}]}, "run_times": ["relaxations with the learned potential PET-MAD and D3(BJ), 2 runs (81 to 85 atoms): 67 to 76 s each on 8 vCPUs (Intel Xeon).", "r²SCAN+rVV10 relaxation in our DFT code, with the learned potential PET-MAD choosing the steps, 4 runs (81 to 85 atoms): 205 to 693 s each on 16 vCPUs (AMD EPYC, Intel Xeon).", "r²SCAN+rVV10 single point in our DFT code, with a search for lower electronic states, 4 runs (81 to 85 atoms): 108 to 254 s each on 16 vCPUs (AMD EPYC, Intel Xeon).", "rev-vdW-DF2 single point in our DFT code, with a search for lower electronic states, 2 runs (81 to 85 atoms): 70 to 93 s each on 16 vCPUs (AMD EPYC).", "RPBE single point in our DFT code, with a search for lower electronic states, 2 runs (81 to 85 atoms): 54 to 94 s each on 16 vCPUs (AMD EPYC).", "HSE06-D3(BJ) single point in our DFT code, with a search for lower electronic states, 2 runs (81 to 85 atoms): 483 to 681 s each on 16 vCPUs (AMD EPYC, Intel Xeon).", "ωB97M-V single point in our DFT code, with a search for lower electronic states (85 atoms): 3,803 s on 16 vCPUs (Intel Xeon).", "r²SCAN+rVV10 relaxation of a molecule in our DFT code, with the learned potential PET-MAD choosing the steps (4 atoms): 38 s on 8 vCPUs (AMD EPYC).", "r²SCAN+rVV10 single point of a molecule in our DFT code, with a search for lower electronic states (4 atoms): 19 s on 8 vCPUs (AMD EPYC).", "rev-vdW-DF2 single point of a molecule in our DFT code, with a search for lower electronic states (4 atoms): 12 s on 8 vCPUs (AMD EPYC).", "RPBE single point of a molecule in our DFT code, with a search for lower electronic states (4 atoms): 8 s on 8 vCPUs (AMD EPYC).", "HSE06-D3(BJ) single point of a molecule in our DFT code, with a search for lower electronic states (4 atoms): 12 s on 8 vCPUs (AMD EPYC).", "ωB97M-V single point of a molecule in our DFT code, with a search for lower electronic states (4 atoms): 27 s on 8 vCPUs (AMD EPYC)."]}